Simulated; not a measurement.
{"formula": "CaCO3", "space_group": "R-3c", "property": "relaxed structure and ground state", "method": {"name": "rVV10", "program": "VASP 6.6.1", "in_general": "The crystal is relaxed with density functional theory in VASP, a plane-wave PAW code, using rVV10, a nonlocal van der Waals functional, with spin. DFT starts from a learned potential's guess (PET-MAD or PET-OMat) where that lies near the starting structure, and from the starting structure too where the guess goes far. A few collinear magnetic orders are tried wherever a moment survives, and the relaxation keeps the starting symmetry unless such an order lowers it. All this is at 0 K, for perfectly ordered crystals, without zero-point energy, spin–orbit coupling or a Hubbard U. VASP gives the energies, forces and stresses, and our own optimiser moves the atoms and the cell, with the stress corrected for the finite cutoff."}, "values": {"volume_Å3_per_atom": 12.37, "density_g_per_cm3": 2.69, "formation_energy_eV_per_atom": -2.408, "band_gap_eV": 4.95, "least_direct_gap_eV": 5.1, "magnetic_order": "none"}, "structure": {"cell": {"a": 5.036, "c": 16.894}, "sites": [["Ca", "6b", 0, 0, 0], ["C", "6a", 0, 0, 0.25], ["O", "18e", 0.258, 0, 0.25]], "relaxed_in": "rVV10", "starting_structure": "a measured one from the Crystallography Open Database", "before_relaxation": {"space_group": "R-3c", "cell": {"a": 4.988, "c": 17.061}, "sites": [["Ca", "6b", 0, 0, 0], ["C", "6a", 0, 0, 0.25], ["O", "18e", 0.2567, 0, 0.25]]}}, "measured": ["Measured at 297 K: a = 4.988 Å and c = 17.061 Å (Markgraf and Reeder, American Mineralogist 70, 590, 1985; COD 9000965). The relaxed volume is 0.9% larger. In the measured cell, the relaxed fractional coordinates put every atom within 0.01 Å of its measured place."], "notes_on_the_results": {"notes": ["Relaxed CaCO₃: space group R-3c, 10 atoms in the primitive cell, 12.37 Å³ per atom, 2.69 g/cm³", "Neighbours: Ca has 6 O at 2.36 Å [CaO₆ octahedron]. C has 3 O at 1.30 Å. O has 1 C at 1.30 Å and 2 Ca at 2.36 Å.", "Formation energy: −2.408 eV per atom, from fcc Ca (space group Fm-3m), graphite (space group P6_3/mmc) and O₂ molecules.", "Magnetism: no moments survive from a start with parallel spins.", "Band gap (rVV10): 4.95 eV, indirect, from the zone-boundary point k = (0, 0.5, 1) to a point near k = (0, 0, 1.07). The least direct gap is 5.10 eV, at the zone-boundary point k = (0, 0.5, 1). Here k is in the reciprocal axes of the conventional cell."]}, "run_times": {"this_calculation": ["VASP, rVV10 single point, 2 runs (10 atoms): 38 s (50 k-points, spin-polarised, light settings) and 49 s (196 k-points) on 16 vCPUs (AMD EPYC).", "The learned potential PET-OMat, finite-difference Hessian to precondition DFT's relaxation (10 atoms): 10 s on 4 vCPUs (Intel Xeon).", "VASP, rVV10 relaxation (10 atoms, 50 k-points, 3 steps): 64 s on 16 vCPUs (AMD EPYC).", "VASP, rVV10 single point with band energies (10 atoms, 108 k-points, bands at 85 k-points): 61 s on 16 vCPUs (AMD EPYC).", "Together these used 57 vCPU-minutes."]}}